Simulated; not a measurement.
{"material": "amorphous Zr₀.₉Hf₀.₁O₂ on GaN", "family": "amorphous insulators on GaN and silicon carbide", "design": {"channel": "GaN", "host": "Zr", "guest": "Hf", "share": 0.1, "nitrogen": 0}, "what": "one cell of amorphous Zr₀.₉Hf₀.₁O₂", "formula": "Hf3Zr30O66", "method": "Quenched from the melt with the learned potential PET-MAD, which also gave the vibrations, and relaxed with its cell in r²SCAN (our DFT code). The gap with vibrations is from one snapshot, so its difference from the gap at rest is noisy. A gap is at Γ. It passes over one filled level for every 20 anions, and up to as many empty ones that are spread over fewer than ten atoms. The optical permittivity is from r²SCAN in VASP.", "check_against_measurements": {"summary": "Barriers for holes were compared with 18 photoemission values from three groups, mostly of simple oxides on GaN. A change of insulator within one group's values was 0.63 eV off, against 1.03 eV for predicting no change, but among the metal oxides alone it was hardly better than predicting no change. Barriers for electrons failed the same check (1.6 eV off, no better than no change), and oxynitrides, the interface's own dipole and the other properties are unchecked.", "properties": {"barrier for holes": {"bar": "missed, with an error in a change of 0.63 eV, where 0.5 was allowed and predicting no change gives 1.03", "least_change_taken_as_resolved": "0.65 eV"}}, "failed": {"barrier for electrons": "an error in a change of 1.63 eV, against a bar of 0.50 and 1.60 for predicting no change"}}, "caveats": ["The hybrid's gaps of these glasses can miss those of real films by about 2 eV either way. Silica's is 9.9 eV against a measured 8.9 (Afanas'ev and Stesmans, 2000), and MgO's barriers on GaN are 2.3 eV for holes and 0.1 for electrons, against a measured 1.2 and 2.8 (Supardan and colleagues, 2019)."], "caution": "Some of these results are doubtful; see the notes after them.", "quench_ps": 13.8, "partly_crystallised": true, "density_g_cm3": 5.65, "optical_permittivity_zz": 4.495, "gap_ev": {"r2scan": 4.349, "hse06": 5.463, "dielectric_dependent_pbe0": 5.964, "dielectric_dependent_pbe0_with_vibrations": 5.889}, "cations": {"Hf": {"anions_around": 5.667, "median_bond_angstrom": 2.043}, "Zr": {"anions_around": 6.833, "median_bond_angstrom": 2.145}}, "largest_force_left_ev_angstrom": 0.04, "structure_from_learned_potential": {"lattice_angstrom": [[10.842, 0.0, 0.0], [0.0, 10.842, 0.0], [0.0, 0.0, 10.842]], "sites_fractional": [["O", 0.52, 0.4583, 0.8843], ["Zr", 0.2058, 0.9162, 0.1373], ["O", 0.716, 0.1574, 0.4324], ["O", 0.8368, 0.6907, 0.2781], ["Zr", 0.2451, 0.6223, 0.3063], ["Zr", 0.9061, 0.3801, 0.9177], ["O", 0.9125, 0.3952, 0.5503], ["Zr", 0.1118, 0.3528, 0.1721], ["O", 0.8011, 0.224, 0.985], ["O", 0.8785, 0.0032, 0.919], ["Zr", 0.1308, 0.7694, 0.6138], ["O", 0.5706, 0.6457, 0.3117], ["O", 0.3552, 0.494, 0.3945], ["O", 0.2755, 0.2984, 0.0799], ["O", 0.553, 0.2423, 0.9767], ["Zr", 0.0396, 0.9703, 0.8217], ["Zr", 0.3625, 0.461, 0.0196], ["Zr", 0.5761, 0.1584, 0.5555], ["O", 0.88, 0.2692, 0.7609], ["Zr", 0.3415, 0.7363, 0.8572], ["O", 0.8923, 0.7198, 0.5123], ["O", 0.7256, 0.7759, 0.836], ["O", 0.4198, 0.9055, 0.8034], ["Hf", 0.702, 0.0363, 0.2905], ["O", 0.9165, 0.7598, 0.0152], ["O", 0.4379, 0.1258, 0.4172], ["O", 0.2033, 0.1294, 0.5424], ["O", 0.0535, 0.1716, 0.2156], ["O", 0.0742, 0.6869, 0.2116], ["O", 0.0404, 0.2534, 0.0026], ["O", 0.2687, 0.807, 0.013], ["O", 0.8033, 0.9727, 0.1472], ["Zr", 0.9885, 0.7905, 0.3446], ["O", 0.5857, 0.1305, 0.1749], ["O", 0.0113, 0.481, 0.0438], ["O", 0.9406, 0.0655, 0.6892], ["O", 0.7959, 0.5249, 0.7944], ["O", 0.8139, 0.9093, 0.3935], ["O", 0.047, 0.6005, 0.6639], ["Zr", 0.1923, 0.4957, 0.7431], ["Zr", 0.0371, 0.2492, 0.6452], ["Zr", 0.3159, 0.0265, 0.6846], ["Hf", 0.5463, 0.4644, 0.355], ["O", 0.1955, 0.8826, 0.7678], ["O", 0.3016, 0.352, 0.8539], ["O", 0.6354, 0.2382, 0.7205], ["Zr", 0.649, 0.5975, 0.897], ["O", 0.7063, 0.3869, 0.2979], ["Zr", 0.591, 0.8708, 0.7368], ["Zr", 0.4766, 0.288, 0.8099], ["O", 0.1372, 0.6977, 0.4375], ["O", 0.0492, 0.3959, 0.7907], ["O", 0.7658, 0.4625, 0.0337], ["O", 0.2397, 0.5045, 0.1663], ["O", 0.6382, 0.004, 0.8841], ["O", 0.3245, 0.0516, 0.0772], ["O", 0.7153, 0.0206, 0.6545], ["Zr", 0.5018, 0.0624, 0.0156], ["Zr", 0.3211, 0.2904, 0.4782], ["O", 0.0411, 0.9413, 0.2418], ["O", 0.706, 0.556, 0.4975], ["O", 0.568, 0.8943, 0.0772], ["Hf", 0.4056, 0.9453, 0.413], ["O", 0.6842, 0.8048, 0.5848], ["O", 0.5745, 0.8927, 0.3369], ["O", 0.2629, 0.9925, 0.3074], ["O", 0.4015, 0.2072, 0.6488], ["Zr", 0.7085, 0.7265, 0.419], ["Zr", 0.1113, 0.0867, 0.3781], ["O", 0.5161, 0.3371, 0.4866], ["O", 0.5103, 0.4169, 0.1713], ["O", 0.9702, 0.832, 0.7134], ["O", 0.1496, 0.1286, 0.7792], ["O", 0.69, 0.6886, 0.0653], ["Zr", 0.8617, 0.3142, 0.381], ["O", 0.4921, 0.987, 0.5939], ["Zr", 0.9299, 0.1072, 0.0906], ["O", 0.1961, 0.3672, 0.6012], ["Zr", 0.515, 0.7416, 0.1606], ["O", 0.3858, 0.1243, 0.8648], ["O", 0.0394, 0.9209, 0.4907], ["O", 0.9736, 0.4181, 0.2833], ["O", 0.2719, 0.6649, 0.6904], ["O", 0.9745, 0.1858, 0.4697], ["Zr", 0.9032, 0.6148, 0.1181], ["Zr", 0.2231, 0.1735, 0.957], ["Zr", 0.8612, 0.9158, 0.5805], ["Zr", 0.6697, 0.3076, 0.1224], ["O", 0.451, 0.64, 0.0262], ["Zr", 0.7574, 0.8607, 0.998], ["O", 0.2541, 0.5707, 0.9084], ["O", 0.2901, 0.8869, 0.5483], ["O", 0.5185, 0.6941, 0.7934], ["O", 0.8164, 0.1973, 0.2207], ["O", 0.3488, 0.7719, 0.2609], ["Zr", 0.7759, 0.125, 0.7992], ["O", 0.1017, 0.0181, 0.0043], ["Zr", 0.8639, 0.5569, 0.6192], ["O", 0.2062, 0.2728, 0.3395]]}, "structure_after_r2scan": {"lattice_angstrom": [[10.816, 0.11, -0.069], [0.11, 10.802, 0.32], [-0.069, 0.32, 10.897]], "sites_fractional": [["O", 0.5147, 0.4625, 0.8766], ["Zr", 0.2127, 0.9092, 0.1357], ["O", 0.7136, 0.1581, 0.4329], ["O", 0.8256, 0.6955, 0.2847], ["Zr", 0.2326, 0.6171, 0.2978], ["Zr", 0.9051, 0.3812, 0.9147], ["O", 0.9195, 0.3919, 0.5427], ["Zr", 0.1092, 0.3509, 0.1658], ["O", 0.8016, 0.2184, 0.9846], ["O", 0.8839, 0.9936, 0.9232], ["Zr", 0.1409, 0.7794, 0.6059], ["O", 0.5659, 0.6429, 0.322], ["O", 0.3469, 0.4848, 0.3876], ["O", 0.2727, 0.2939, 0.0806], ["O", 0.552, 0.2452, 0.9764], ["Zr", 0.046, 0.9651, 0.8249], ["Zr", 0.358, 0.4582, 0.0171], ["Zr", 0.5796, 0.1672, 0.5596], ["O", 0.8871, 0.2663, 0.7631], ["Zr", 0.3384, 0.7382, 0.8547], ["O", 0.8959, 0.7221, 0.5146], ["O", 0.7272, 0.7759, 0.8485], ["O", 0.4248, 0.9086, 0.8129], ["Hf", 0.7051, 0.0378, 0.2942], ["O", 0.9129, 0.7482, 0.0343], ["O", 0.4341, 0.1413, 0.4194], ["O", 0.2019, 0.1323, 0.5454], ["O", 0.0511, 0.1687, 0.2177], ["O", 0.0568, 0.6616, 0.2273], ["O", 0.0423, 0.2547, 0.0009], ["O", 0.2446, 0.8093, 0.997], ["O", 0.7994, 0.9738, 0.148], ["Zr", 0.9829, 0.7891, 0.3443], ["O", 0.5827, 0.128, 0.1756], ["O", 0.0034, 0.4801, 0.0403], ["O", 0.946, 0.0638, 0.6908], ["O", 0.7949, 0.5253, 0.7956], ["O", 0.8189, 0.9123, 0.3943], ["O", 0.0592, 0.6086, 0.6475], ["Zr", 0.193, 0.4981, 0.7401], ["Zr", 0.0377, 0.2485, 0.6387], ["Zr", 0.3196, 0.0339, 0.6906], ["Hf", 0.5375, 0.4599, 0.3412], ["O", 0.2012, 0.8856, 0.7603], ["O", 0.2982, 0.3515, 0.8537], ["O", 0.6367, 0.2398, 0.7226], ["Zr", 0.6478, 0.5972, 0.8953], ["O", 0.7017, 0.3891, 0.2921], ["Zr", 0.5954, 0.8742, 0.7414], ["Zr", 0.4773, 0.2948, 0.8069], ["O", 0.149, 0.7143, 0.4303], ["O", 0.0367, 0.415, 0.7811], ["O", 0.76, 0.4543, 0.0307], ["O", 0.2362, 0.5017, 0.1585], ["O", 0.6418, 0.0044, 0.8906], ["O", 0.3297, 0.0436, 0.0746], ["O", 0.7206, 0.0236, 0.6609], ["Zr", 0.507, 0.0608, 0.0159], ["Zr", 0.317, 0.2984, 0.4776], ["O", 0.0443, 0.9325, 0.2307], ["O", 0.7215, 0.5596, 0.515], ["O", 0.5689, 0.887, 0.0873], ["Hf", 0.4119, 0.9617, 0.4212], ["O", 0.6922, 0.811, 0.5919], ["O", 0.5746, 0.8988, 0.3519], ["O", 0.2662, 0.9894, 0.3092], ["O", 0.4019, 0.2159, 0.6486], ["Zr", 0.7076, 0.7275, 0.4301], ["Zr", 0.1163, 0.0846, 0.3805], ["O", 0.5198, 0.3435, 0.487], ["O", 0.5037, 0.4204, 0.1631], ["O", 0.9779, 0.8305, 0.7147], ["O", 0.1531, 0.1295, 0.7812], ["O", 0.6866, 0.674, 0.0714], ["Zr", 0.8587, 0.3128, 0.3798], ["O", 0.4952, 0.9975, 0.6009], ["Zr", 0.9345, 0.099, 0.0921], ["O", 0.1932, 0.369, 0.6015], ["Zr", 0.5146, 0.7267, 0.1547], ["O", 0.3904, 0.1282, 0.8652], ["O", 0.041, 0.9244, 0.4865], ["O", 0.9603, 0.4196, 0.2702], ["O", 0.2801, 0.6661, 0.6892], ["O", 0.9739, 0.1816, 0.4684], ["Zr", 0.8904, 0.5958, 0.1358], ["Zr", 0.2243, 0.175, 0.9553], ["Zr", 0.8644, 0.9172, 0.5832], ["Zr", 0.6706, 0.3024, 0.1182], ["O", 0.4467, 0.6438, 0.0135], ["Zr", 0.76, 0.854, 0.0097], ["O", 0.2476, 0.5709, 0.9047], ["O", 0.2985, 0.8959, 0.5524], ["O", 0.5218, 0.6986, 0.7846], ["O", 0.8151, 0.195, 0.2216], ["O", 0.337, 0.7577, 0.2309], ["Zr", 0.7815, 0.1232, 0.8027], ["O", 0.1035, 0.023, 0.0046], ["Zr", 0.8784, 0.5504, 0.625], ["O", 0.1975, 0.2774, 0.3404]]}, "notes_on_the_results": {"known_limit": "Against 12 measured cases on GaN and SiC, ten of this method's conduction edges were within about 0.8 eV, as often high as low. MgO's was about 3 eV too low, and that of an oxide of Al and Ti 1.5 eV too high. So a change in the barrier for electrons between insulators was no better than predicting none. "}, "run_times": ["r²SCAN and HSE06 on the channel's crystal in our DFT code (4 atoms): 11 s on 16 vCPUs (Intel Xeon).", "melt, quench and vibrations of the glass with PET-MAD, 6 runs (99 atoms): 2,124 to 2,845 s each on 4 vCPUs (AMD EPYC).", "r²SCAN relaxation of the glass in our DFT code, 6 runs (99 atoms): 138 to 307 s each on 16 vCPUs (AMD EPYC).", "levels of the glass in our DFT code, once with HSE06 and twice with dielectric-dependent PBE0, 6 runs (99 atoms): 221 to 571 s each on 16 vCPUs (AMD EPYC, Intel Xeon).", "melt and quench of the insulator on the channel with PET-MAD, 10 runs (282 atoms): 1,167 to 2,170 s each on 16 vCPUs (AMD EPYC, Intel Xeon).", "r²SCAN relaxation of the stack in our DFT code, 10 runs (372 atoms): 311 to 715 s each on 16 vCPUs (AMD EPYC, Intel Xeon)."]}